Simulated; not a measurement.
{"title": "Selective deposition: WF₆ [tungsten hexafluoride] on a layer of the inhibitor SiMe₂(NMe₂)₂ [bis(dimethylamino)dimethylsilane] on bare TiN(100)", "layer": {"each_molecule_binds_by": "SiMe₂(NMe₂)₂ → SiC₄H₁₂N* + C₂H₆N*", "molecules_in_the_full_cell": 2, "molecules_per_nm2": 1.1, "note": "The layer is taken as given here, whether or not it would form and last at a process's temperature."}, "notation": "A star marks what is bound to the surface, and an inhibitor's group is written as its formula in square brackets.", "series": [{"series": "Selective deposition: WF₆ [tungsten hexafluoride] on a layer of SiMe₂(NMe₂)₂ [bis(dimethylamino)dimethylsilane] on each surface", "what_changes": "the surface"}, {"series": "Selective deposition: each precursor on a layer of SiMe₂(NMe₂)₂ [bis(dimethylamino)dimethylsilane] on bare TiN(100)", "what_changes": "the precursor"}, {"series": "Selective deposition: WF₆ [tungsten hexafluoride] on a layer of each inhibitor on bare TiN(100)", "what_changes": "the inhibitor"}], "method": {"slab": "The slab was cut from the bulk crystal, with 4 atomic layers. The lowest 2 are held at the bulk's places. Its pattern was then repeated in a wider cell. Learned potentials proposed the layer's packing. For this record DFT relaxed all but the 80 held atoms of the slab's 214 (Ti₈₀Si₂C₁₂H₃₆N₈₄), in a periodic cell of 13.36 by 13.36 Å at 90° (1.78 nm²) that is 25 Å high. Those atoms and that height are the full layer's.", "dft": "Plane-wave PAW DFT, with a cutoff of 570 eV (around which the plane waves fade out), a 2×2 mesh of k-points shifted from Γ by 0.5 and 0.5 of a step, Gaussian smearing of 0.2 eV and a dipole correction. Each gas is one molecule in a box, at the same cutoff. Structures were converged on r²SCAN+rVV10's own forces, to 0.05 eV/Å, or at worst 0.1, unless a doubt says otherwise, by our optimiser, in which a learned potential only chooses the next point. Each energy is then a single point with a search for lower electronic states, magnetic ones included. The values in optB88-vdW and rev-vdW-DF2 are such single points on r²SCAN+rVV10's structures, and not those methods' own minima or saddles.", "search": "The structures were proposed by the potential PET-MAD (PET-MAD-S 1.6, learned from r²SCAN without spin), with D3(BJ) added. For binding, the whole precursor was dropped on the layer from up to 28 starts, and the lowest were briefly annealed with the layer. A reaction's own start counts as bound too, unless the potential's way in to it has a hump that would hinder it. A lower start behind such a hump is noted, or listed as a reaction if it binds by over 1.8 eV. Each search's energies count from the lowest, in DFT, of a few forms of the layer alone, among them any lower one that it had itself made. These reactions were searched, unless a note says otherwise: the sort that is fastest on the clean face and up to two others, at the roomiest places that the layer leaves, and the likeliest of a few sorts of attack on the inhibitor. For each, the precursor was lowered into the layer from up to 28 starts, held with its bonds half made, and annealed. The lowest structures were climbed to saddles, or scanned along those bonds. Where the top was low, the precursor was also drawn back out by stages, to look for a higher point on its way in. DFT then converged the best path's top and its products, but didn't follow the path between them. A saddle has a negative curvature in DFT along the reacting bonds, and may have soft unstable motions besides. Where none was reached, the top is a structure that springs held, without the springs' energy, which can lie above or below the true saddle. Where the way in has a top too, the values are for the one whose free energy at 500 K is estimated to be higher, and each rate takes whichever is higher by its own method and temperature. A second learned potential also annealed some of the best structures, and its structure is used where DFT found that clearly lower. A lower pose or path, or another reaction altogether, may exist.", "states": "All of these are r²SCAN+rVV10's, unless a key names another method. An atom's number is its place in the cell, and a bonded neighbour is any atom within about 1.3 times the sum of the covalent radii, which at a saddle can be a mere contact. Energies count from the surface before the step, with any arriving gas far away. Atoms' moments are Hirshfeld's. The dipole is the whole cell's, and is positive where its positive end is on top. The room above a site is the mean distance to the inhibitors' nearest heavy atom from points 1.5, 3 and 4.5 Å above it, each counted up to 6 Å. Positions are those of the precursor and the atoms that hold it, with the vacuum along +z.", "rates": "Rates are by transition-state theory, from each named method's energies on r²SCAN+rVV10's structures, with a value for each temperature. The spread is the range of the methods' logarithms. rev-vdW-DF2 and optB88-vdW are close kin, so their agreement shows little. Gases are ideal, with their translation, rigid rotation, symmetry number and spin. Vibrations from the clean face are r²SCAN+rVV10's harmonic ones for the same sort of state without the inhibitor, so they leave out any entropy that crowding takes. Estimated vibrations come from a rule of ours, which turns a gas's rigid motions into soft vibrations and is fitted to calculated ones, so their prefactors are only typical ones. On 919 calculated states, most of them outside that fit, it misses the free energy's thermal part by 12% on average (about 13-fold in a rate at 280 °C), and by far more with bulky ligands, so it's shifted to match a like calculated state where there is one. Every site is taken to cover 0.2 nm², to match the calculated one, to ignore its neighbours and to trap each molecule that strikes it while it's empty. Desorption follows from that by detailed balance. “At once” marks a constant over kT/h, about 10¹³ s⁻¹, where this theory fails and no spread is given. A reaction's rate is how fast an unreacted site is converted for good, if that were its only reaction. A product can fall back until its by-product leaves, or until a further step uses it up, which is assumed to take a second. Only the time that a site spends unreacted is counted, so a rate can exceed that step's. The rate includes the wait for a molecule, so it can't exceed the collisions, and methods that all reach that limit may still differ on the barrier. Tunnelling, other conformers and a weakly bound molecule's free gliding are left out, so the spread isn't the whole error. These are single steps on an ideal face, and not rates of growth."}, "known_errors": ["This method's transition states missed our check against measurements: r²SCAN+rVV10 put 18 of 19, mostly of small molecules on silicon and metals, lower against the gas than experiments do, and was off by 0.38 eV on average (76% of their mean size, or 3.7 decades in a rate at 250 °C), and rev-vdW-DF2 by 0.30 eV (59%). A second check judged r²SCAN+rVV10's mean errors by pass marks that we fixed beforehand. Its measurements are mostly of small molecules, and its desorptions mostly of weakly bound ones, near 200 K. The 55 free-energy barriers to desorption from metals were 22% off, mostly too high, which passes, but is no better than guessing one value for all (rev-vdW-DF2 was 30% off, mostly too low, and misses). Without Au and Ag r²SCAN+rVV10's error is 32%, which would miss. The 31 on bare oxides and graphite were 18% off, which passes (rev-vdW-DF2 was 29% off, and misses). The 20 prefactors of desorption were 1.5 decades off, mostly too high, which only just passes, but is no better than guessing one value for all. The 16 free-energy barriers to a first reaction on metals were 26% off, mostly too low, which misses (rev-vdW-DF2 was 26% off, mostly too low, and misses). The 14 free-energy barriers to a layer's decomposition on metals were 51% off, mostly too high, which misses, and is no better than guessing one value for all (rev-vdW-DF2 was 50% off, and misses). The worst was four times too high, in a perfect layer that left its fragments no free site, and 3 more layers gave no value. The 10 chances that a precursor reacts at a collision were 4.2 decades off, too high in 8, which misses, and is no better than guessing one value for all (rev-vdW-DF2 was 4.0 decades off, too high in 8, and misses). About half of those references are our estimates from the dose that saturates a face, whereas the calculation is for its best site. The 12 chances that H₂ or CH₄ reacts at a collision with a metal were 1.6 decades off, too high in 12, which passes (rev-vdW-DF2 was 1.0 decades off, too high in 10, and passes). The 43 full layers' densities were 27% off, which misses. On metals the outcome was right for 42 of 43 molecules that react on heating, and 18 of 27 that leave whole, which misses. Another 5 of its slowest cases hadn't ended. No rate was checked for a precursor of Mo, Ru or Hf, on a native oxide, or for any precursor on a layer.", "The layer is one packing in a small periodic cell, on an ideal slab, and a missing molecule repeats in every cell. A real layer has a range of gaps, and boundaries and dirt, and can spread aside to make room. A co-reactant can also change it, as by hydrolysing a silane's remaining ligands. So these numbers don't say whether a real film grows. No barrier in a layer has been checked against a measurement.", "Forty cases on layers were searched again, from another seed and with twice the effort. In r²SCAN+rVV10, 76 bound states moved by 0.06 eV on average (5% of the binding), and three were lower by 0.2 to 0.9 eV. 126 reactions' tops moved by 0.15 eV (13% of their mean distance from the gas's level): 12 were lower by 0.2 to 1.3 eV, and 14 higher by 0.2 to 1.0. So the fastest rate at 250 °C moved over a hundredfold on 17 of 75 faces. Both searches share their potentials and their rules for sites, and can miss the same path.", "Outside the rates, energies are electronic ones, extrapolated to no smearing, with no zero-point, thermal or entropy terms and no spin–orbit coupling. They hold for this slab and coverage, and the slab's size wasn't varied for this case.", "These are calculated steps on ideal slabs, and no forecast of whether or where a film grows, even where the methods agree. A rule that we built on such steps called 22 of 50 published cases of selective deposition rightly (44%), where always saying “no selectivity” gets 25."], "on_the_full_layer": {"the_layer_alone": {"room_above_the_roomiest_site_Å": 3.4, "work_function_eV": 2.37, "dipole_e_Å": 0.15}, "binding": {"value": {"quantity": "adsorption energy of the whole precursor, which is negative where it binds", "eV": {"r²SCAN+rVV10": -3.47, "optB88-vdW": -3.03, "rev-vdW-DF2": -2.68}, "agreement": "The slab's 3 methods with dispersion agree on the sign, and span 0.79 eV, or 23% of r²SCAN+rVV10's value."}, "held_by": "bonding of its W to the face's N and bonding of its F to the face's Ti", "shortest_distances_Å": {"its F to the face's Ti": 2.03, "its W to the face's N": 2.1}, "height_of_its_W_above_the_undisturbed_layer's_highest_heavy_atom_Å": -0.9, "bader_charge_of_the_bound_molecule_e": -1.7}, "reactions": [{"sort": "scission of its W–F bond", "equation": "WF₆ → WF₅* + F*", "outcome": "DFT converged a saddle, which in the learned potential leads from the whole precursor to the products. On the way in between the inhibitors, the potential found no hump that lay above both its own top of the reaction and a level 1.1 eV under the gas.", "values": [{"quantity": "energy of the saddle, from the layer and the gas apart", "eV": {"r²SCAN+rVV10": -2.8, "optB88-vdW": -2.38, "rev-vdW-DF2": -1.99}, "agreement": "The slab's 3 methods with dispersion agree on the sign, and span 0.81 eV, or 29% of r²SCAN+rVV10's value."}, {"quantity": "barrier, from the bound precursor to the saddle", "eV": {"r²SCAN+rVV10": 0.67, "optB88-vdW": 0.65, "rev-vdW-DF2": 0.69}, "agreement": "The slab's 3 methods with dispersion span 0.04 eV, or 6% of r²SCAN+rVV10's value."}, {"quantity": "that top less the same reaction's on the clean face, each from its own reactants apart, in its own cell and at its own best site, which needn't be the same one", "eV": {"r²SCAN+rVV10": 0.32, "optB88-vdW": 0.27, "rev-vdW-DF2": 0.37}, "agreement": "The slab's 3 methods with dispersion agree on the sign, and span 0.10 eV, or 31% of r²SCAN+rVV10's value."}, {"quantity": "reaction energy with all the products on the surface, from the layer and the gas apart", "eV": {"r²SCAN+rVV10": -4.66, "optB88-vdW": -4.04, "rev-vdW-DF2": -3.67}, "agreement": "The slab's 3 methods with dispersion agree on the sign, and span 0.99 eV, or 21% of r²SCAN+rVV10's value."}], "states": [{"state": "the reaction's top", "energy_eV": -2.8, "lengths_Å": {"W215–F217": 2.96, "W215–Ti135": 2.68, "F217–Ti135": 1.99}, "height_of_its_W_above_the_undisturbed_layer's_highest_heavy_atom_Å": -0.8, "bonded_neighbours_Å": {"Ti135": "F217 1.99, N153 2.11, N147 2.15, N141 2.18, N152 2.22, N115 2.32", "W215": "F221 1.88, F220 1.93, F218 1.99, F219 2.01, F216 2.03, N147 2.12", "F217": "Ti135 1.99, Ti136 2.54"}, "bader_charges_e": {"Ti135": 1.86, "W215": 2.4, "F217": -0.75}, "work_function_eV": 3.26, "dipole_e_Å": -0.74}, {"state": "the products on the surface", "energy_eV": -4.66, "lengths_Å": {"W215–F217": 4.7, "W215–Ti135": 2.78, "F217–Ti135": 3.54}, "height_of_its_W_above_the_undisturbed_layer's_highest_heavy_atom_Å": -1.0, "bonded_neighbours_Å": {"Ti135": "F221 2.07, N147 2.11, N115 2.12, N153 2.13, N152 2.13, N141 2.13", "W215": "F220 1.92, F221 2.01, F216 2.03, F218 2.03, F219 2.05, N147 2.05", "F217": "Ti136 1.84"}, "bader_charges_e": {"Ti135": 1.87, "W215": 2.22, "F217": -0.71}, "moments_muB": {"cell": 0.81, "Ti135": -0.03, "W215": 0.93, "F217": 0.0}, "work_function_eV": 3.28, "dipole_e_Å": -0.77}], "positions_Å": {"the reaction's top": "N115 4.00 5.35 10.29; Ti128 -0.02 6.69 12.29; Ti129 2.68 8.10 12.29; Ti134 1.37 3.98 12.35; Ti135 4.06 5.41 12.61; Ti136 6.64 6.64 12.26; N141 6.06 4.63 12.25; N147 2.00 6.01 12.41; N152 3.37 3.31 12.36; N153 4.66 7.39 12.21; W215 2.21 5.82 14.50; F216 0.32 6.53 14.29; F217 5.16 5.89 14.18; F218 2.62 7.76 14.34; F219 1.11 4.15 14.40; F220 2.09 6.44 16.33; F221 3.31 4.58 15.37"}}], "not_searched": ["No further reaction was searched, since in the learned potential the precursor reacts freely with the face itself."], "note_on_the_rates": "The bound precursor hardly leaves at these temperatures, so its metal is taken up however slowly it then reacts.", "rates": {"celsius": [250, 400, 550], "gas_pressure_Pa": 10, "log10_collisions_with_a_site_per_second": [4.1, 4.1, 4.0], "the_whole_molecule": {"vibrations": "estimated", "entropy_of_adsorption_J_per_mol_K_at_400_C_and_1_bar": -192, "desorption": {"log10_prefactor_per_second_at_400_C": 17.9, "arrhenius_activation_energy_eV_at_400_C": {"r²SCAN+rVV10": 3.4, "rev-vdW-DF2": 2.61, "optB88-vdW": 2.96}, "log10_rate_constant_per_second": {"r²SCAN+rVV10": [-14.9, -7.6, -3.0], "rev-vdW-DF2": [-7.3, -1.7, 1.9], "optB88-vdW": [-10.6, -4.3, -0.2], "spread": [7.6, 5.9, 4.9]}}, "log10_share_of_sites_taken_if_it_did_not_react": {"r²SCAN+rVV10": [0.0, 0.0, 0.0], "rev-vdW-DF2": [0.0, 0.0, 0.0], "optB88-vdW": [0.0, 0.0, 0.0], "spread": [0.0, 0.0, 0.0]}}, "reactions": [{"equation": "WF₆ → WF₅* + F*", "vibrations": "from the clean face and estimated", "over_its_transition_state_from_the_bound_molecule": {"log10_prefactor_per_second_at_400_C": 13.3, "arrhenius_activation_energy_eV_at_400_C": {"r²SCAN+rVV10": 0.73, "rev-vdW-DF2": 0.75, "optB88-vdW": 0.71}, "log10_rate_constant_per_second": {"r²SCAN+rVV10": [6.2, 7.8, 8.8], "rev-vdW-DF2": [6.1, 7.7, 8.7], "optB88-vdW": [6.5, 8.0, 8.9], "spread": [0.4, 0.3, 0.2]}}, "log10_reverse_rate_constant_per_second": {"r²SCAN+rVV10": [-5.8, -1.9, 0.7], "rev-vdW-DF2": [-4.1, -0.5, 1.8], "optB88-vdW": [-4.0, -0.4, 1.9], "spread": [1.8, 1.5, 1.2]}, "log10_chance_that_a_colliding_molecule_reacts_before_it_leaves": {"r²SCAN+rVV10": [0.0, 0.0, 0.0], "rev-vdW-DF2": [0.0, 0.0, 0.0], "optB88-vdW": [0.0, 0.0, 0.0], "spread": [0.0, 0.0, 0.0]}, "log10_rate_per_site_per_second": {"r²SCAN+rVV10": [4.1, 4.1, 4.0], "rev-vdW-DF2": [4.1, 4.1, 4.0], "optB88-vdW": [4.1, 4.1, 4.0], "spread": [0.0, 0.0, 0.0]}}]}}, "on_the_layer_with_one_molecule_missing": {"doubts": ["Some of these results are doubtful; see the notes after them."], "the_layer_alone": {"room_above_the_roomiest_site_Å": 6.0, "work_function_eV": 2.56, "dipole_e_Å": -0.02}, "binding": {"doubts": ["Some of these results are doubtful; see the notes after them."], "value": {"quantity": "adsorption energy of the whole precursor, which is negative where it binds", "eV": {"r²SCAN+rVV10": -3.99, "optB88-vdW": -3.53, "rev-vdW-DF2": -3.24}, "agreement": "The slab's 3 methods with dispersion agree on the sign, and span 0.75 eV, or 19% of r²SCAN+rVV10's value."}, "held_by": "bonding of its W to the face's N and bonding of its F to the face's Ti", "shortest_distances_Å": {"its F to the face's Ti": 2.04, "its W to the face's N": 2.08}, "height_of_its_W_above_the_undisturbed_layer's_highest_heavy_atom_Å": -0.9, "bader_charge_of_the_bound_molecule_e": -1.56, "notes": ["optB88-vdW's values are less sure, since the program warned of the bound precursor and the layer alone (density in vacuum).", "rev-vdW-DF2's values are less sure, since the program warned of the bound precursor and the layer alone (density in vacuum)."], "notes_on_the_results": {"doubts": ["The program warned of the electronic state or energy of the bound precursor (density in vacuum)."]}}, "reactions": [{"sort": "scission of its W–F bond", "equation": "WF₆ → WF₅* + F*", "outcome": "DFT converged a saddle, which in the learned potential leads from the whole precursor to the products. On the way in between the inhibitors, the potential found no hump that lay above both its own top of the reaction and a level 1.1 eV under the gas.", "doubts": ["Some of these results are doubtful; see the notes after them."], "values": [{"quantity": "energy of the saddle, from the layer and the gas apart", "eV": {"r²SCAN+rVV10": -3.41, "optB88-vdW": -2.98, "rev-vdW-DF2": -2.64}, "agreement": "The slab's 3 methods with dispersion agree on the sign, and span 0.77 eV, or 23% of r²SCAN+rVV10's value."}, {"quantity": "barrier, from the bound precursor to the saddle", "eV": {"r²SCAN+rVV10": 0.58, "optB88-vdW": 0.56, "rev-vdW-DF2": 0.6}, "agreement": "The slab's 3 methods with dispersion span 0.04 eV, or 7% of r²SCAN+rVV10's value."}, {"quantity": "that top less the same reaction's on the clean face, each from its own reactants apart, in its own cell and at its own best site, which needn't be the same one", "eV": {"r²SCAN+rVV10": -0.29, "optB88-vdW": -0.33, "rev-vdW-DF2": -0.29}, "agreement": "The slab's 3 methods with dispersion agree on the sign, and span 0.04 eV, or 14% of r²SCAN+rVV10's value."}, {"quantity": "reaction energy with all the products on the surface, from the layer and the gas apart", "eV": {"r²SCAN+rVV10": -5.09, "optB88-vdW": -4.49, "rev-vdW-DF2": -4.15}, "agreement": "The slab's 3 methods with dispersion agree on the sign, and span 0.94 eV, or 18% of r²SCAN+rVV10's value."}], "notes": ["optB88-vdW's values are less sure, since the program warned of the reaction's top, the products on the surface and the layer alone (density in vacuum).", "rev-vdW-DF2's values are less sure, since the program warned of the reaction's top, the products on the surface and the layer alone (density in vacuum)."], "states": [{"state": "the reaction's top", "energy_eV": -3.41, "lengths_Å": {"W188–F190": 2.82, "W188–Ti132": 2.66, "F190–Ti132": 2.0}, "height_of_its_W_above_the_undisturbed_layer's_highest_heavy_atom_Å": -0.8, "bonded_neighbours_Å": {"Ti132": "F190 2.00, N149 2.11, N155 2.15, N156 2.17, N150 2.20, N112 2.30", "W188": "F191 1.90, F192 1.90, F189 2.00, F194 2.00, F193 2.07, N156 2.11", "F190": "Ti132 2.00"}, "bader_charges_e": {"Ti132": 1.89, "W188": 2.46, "F190": -0.75}, "work_function_eV": 3.63, "dipole_e_Å": -1.1}, {"state": "the products on the surface", "energy_eV": -5.09, "lengths_Å": {"W188–F190": 4.64, "W188–Ti132": 3.03, "F190–Ti132": 3.46}, "height_of_its_W_above_the_undisturbed_layer's_highest_heavy_atom_Å": -0.9, "bonded_neighbours_Å": {"Ti132": "N149 2.03, N112 2.10, N150 2.13, N155 2.14, N156 2.17, F191 2.07", "W188": "F192 1.90, F191 2.03, F194 2.04, F189 2.04, F193 2.04, N156 2.02", "F190": "Ti131 1.82"}, "bader_charges_e": {"Ti132": 1.93, "W188": 2.4, "F190": -0.69}, "moments_muB": {"cell": 1.03, "Ti132": -0.03, "W188": 1.11, "F190": 0.0}, "work_function_eV": 3.66, "dipole_e_Å": -1.14}], "positions_Å": {"the reaction's top": "N112 10.68 12.02 10.29; Ti121 13.33 13.39 12.35; Ti123 11.99 9.28 12.32; Ti124 14.74 10.66 12.33; Ti132 10.61 11.99 12.59; N149 8.66 12.74 12.29; N150 11.33 14.05 12.33; N155 10.03 9.95 12.22; N156 12.68 11.37 12.40; W188 12.44 11.59 14.48; F189 13.65 13.17 14.40; F190 9.64 11.36 14.22; F191 11.30 13.01 15.02; F192 12.33 11.18 16.33; F193 14.33 10.78 14.35; F194 11.99 9.64 14.38"}, "notes_on_the_results": {"doubts": ["The program warned of the electronic state or energy of the reaction's top (density in vacuum).", "The program warned of the electronic state or energy of the products on the surface (density in vacuum)."]}}], "not_searched": ["No further reaction was searched, since in the learned potential the precursor reacts freely with the face itself."], "note_on_the_rates": "The bound precursor hardly leaves at these temperatures, so its metal is taken up however slowly it then reacts.", "rates": {"celsius": [250, 400, 550], "gas_pressure_Pa": 10, "log10_collisions_with_a_site_per_second": [4.1, 4.1, 4.0], "the_whole_molecule": {"vibrations": "estimated", "entropy_of_adsorption_J_per_mol_K_at_400_C_and_1_bar": -192, "desorption": {"log10_prefactor_per_second_at_400_C": 17.9, "arrhenius_activation_energy_eV_at_400_C": {"r²SCAN+rVV10": 3.92, "rev-vdW-DF2": 3.17, "optB88-vdW": 3.47}, "log10_rate_constant_per_second": {"r²SCAN+rVV10": [-19.9, -11.5, -6.2], "rev-vdW-DF2": [-12.7, -5.9, -1.6], "optB88-vdW": [-15.5, -8.1, -3.4], "spread": [7.2, 5.6, 4.6]}}, "log10_share_of_sites_taken_if_it_did_not_react": {"r²SCAN+rVV10": [0.0, 0.0, 0.0], "rev-vdW-DF2": [0.0, 0.0, 0.0], "optB88-vdW": [0.0, 0.0, 0.0], "spread": [0.0, 0.0, 0.0]}}, "reactions": [{"equation": "WF₆ → WF₅* + F*", "vibrations": "from the clean face and estimated", "over_its_transition_state_from_the_bound_molecule": {"log10_prefactor_per_second_at_400_C": 13.3, "arrhenius_activation_energy_eV_at_400_C": {"r²SCAN+rVV10": 0.64, "rev-vdW-DF2": 0.65, "optB88-vdW": 0.61}, "log10_rate_constant_per_second": {"r²SCAN+rVV10": [7.1, 8.5, 9.4], "rev-vdW-DF2": [7.0, 8.4, 9.3], "optB88-vdW": [7.4, 8.7, 9.5], "spread": [0.4, 0.3, 0.2]}}, "log10_reverse_rate_constant_per_second": {"r²SCAN+rVV10": [-4.1, -0.5, 1.8], "rev-vdW-DF2": [-2.4, 0.8, 2.8], "optB88-vdW": [-2.5, 0.7, 2.8], "spread": [1.7, 1.3, 1.0]}, "log10_chance_that_a_colliding_molecule_reacts_before_it_leaves": {"r²SCAN+rVV10": [0.0, 0.0, 0.0], "rev-vdW-DF2": [0.0, 0.0, 0.0], "optB88-vdW": [0.0, 0.0, 0.0], "spread": [0.0, 0.0, 0.0]}, "log10_rate_per_site_per_second": {"r²SCAN+rVV10": [4.1, 4.1, 4.0], "rev-vdW-DF2": [4.1, 4.1, 4.0], "optB88-vdW": [4.1, 4.1, 4.0], "spread": [0.0, 0.0, 0.0]}}]}, "notes_on_the_results": {"doubts": ["The program warned of the electronic state or energy of the layer alone (density in vacuum)."]}}, "run_times": ["annealing of the layer with the learned potential PET-MAD and D3(BJ), 2 runs (187 to 214 atoms): 506 to 671 s each on 16 vCPUs (AMD EPYC).", "search for the precursor's poses on the layer with the learned potential PET-MAD and D3(BJ), 2 runs (194 to 221 atoms): 834 to 1,369 s each on 16 vCPUs (Intel Xeon).", "search for the precursor's reaction in the layer with the learned potential PET-MAD and D3(BJ), 2 runs (194 to 221 atoms): 2,227 to 4,862 s each on 16 vCPUs (Intel Xeon).", "r²SCAN+rVV10 relaxation of a molecule in the DFT code, with the learned potential PET-MAD choosing the steps (7 atoms): 23 s on 8 vCPUs (AMD EPYC).", "r²SCAN+rVV10 single point of a molecule in the DFT code, with a search for lower electronic states (7 atoms): 30 s on 8 vCPUs (AMD EPYC).", "r²SCAN+rVV10 relaxation, with the learned potential PET-MAD choosing the steps, 8 runs (187 to 221 atoms): 97 to 1,211 s each on 16 vCPUs (AMD EPYC, Intel Xeon).", "anneals by molecular dynamics, and relaxations with a learned potential, and not DFT, 4 runs (194 to 221 atoms): 118 to 304 s each on one shared H100.", "r²SCAN+rVV10 single point, with a search for lower electronic states, 8 runs (187 to 221 atoms): 1,220 to 2,766 s each on 16 vCPUs (AMD EPYC, Intel Xeon).", "r²SCAN+rVV10 search for a saddle in the DFT code, with the learned potential PET-MAD choosing the steps, 2 runs (194 to 221 atoms): 505 to 772 s each on 16 vCPUs (AMD EPYC).", "r²SCAN+rVV10 relaxation, with the learned potential PET-MAD choosing the steps, 2 runs (194 to 221 atoms): 664 to 838 s each on 32 vCPUs (AMD EPYC, Intel Xeon).", "r²SCAN+rVV10 single point, with a search for lower electronic states, 2 runs (194 to 221 atoms): 290 to 1,659 s each on 32 vCPUs (AMD EPYC, Intel Xeon).", "rev-vdW-DF2 single point, with a search for lower electronic states, 6 runs (187 to 221 atoms): 454 to 2,048 s each on 16 vCPUs (AMD EPYC, Intel Xeon).", "optB88-vdW single point, with a search for lower electronic states, 6 runs (187 to 221 atoms): 454 to 1,363 s each on 16 vCPUs (AMD EPYC, Intel Xeon).", "rev-vdW-DF2 single point of a molecule in the DFT code, with a search for lower electronic states (7 atoms): 32 s on 8 vCPUs (Intel Xeon).", "optB88-vdW single point of a molecule in the DFT code, with a search for lower electronic states (7 atoms): 31 s on 8 vCPUs (Intel Xeon).", "rev-vdW-DF2 single point, with a search for lower electronic states, 2 runs (194 to 221 atoms): 290 to 365 s each on 32 vCPUs (AMD EPYC).", "optB88-vdW single point, with a search for lower electronic states, 2 runs (194 to 221 atoms): 251 to 723 s each on 32 vCPUs (AMD EPYC, Intel Xeon)."]}